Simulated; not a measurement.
{"formula": "NaNdTiO4", "space_group": "P4/nmm", "property": "point defect", "of": {"defect": "Nd on Na's site"}, "method": {"name": "DD-RSH-CAM supercell at one k-point, with the atoms held where r²SCAN left them after a search in PBEsol, and corrected for its size, with the 4f electrons of Nd held in the core, as many as Nd³⁺ has", "program": "Our DFT code for the hybrid's energies, with VASP 6.6.1 for the search and the defect's orbitals, our DFT code for the band gap and the permittivities, and pydefect 0.10.1 for the correction", "known_error": "This sort of defect wasn't checked systematically, but donors' levels deeper than 0.1 eV were 0.4 eV from measured ones on average, and anion vacancies' 0.2 eV; any level at which the 4f shell of Nd gains or loses an electron is missing, and so is any charge that needs one. Those checks against measurement, and any on this hybrid's levels in the notes, took its energies from VASP, and weren't repeated with our DFT code's, which are used here."}, "notes": ["Charges from +2 to 0 were calculated, in a supercell of 112 atoms whose images lie 10.5 Å apart. There, at one mean-value k-point, away from Γ, VASP relaxed ten defect structures with PBEsol, and then, with r²SCAN, the best at each charge that the defect held. A relaxation stops, often at its first step in the second functional, once it is predicted to gain under 4 meV more in the first or 8 meV in the second, and that gain is counted. One that runs out of steps may have up to 50 meV left. The size correction (after Kumagai and Oba) uses a static permittivity of 11 to 29 by axis.", "Only the nearest neighbours are listed, so longer bonds may be left out.", "The remaining notes are on the crystal's structure and ground state.", "Nd is calculated as trivalent, with its 4f electrons held in the core, so their moment and levels are left out. Its PAW file is pslibrary's, regenerated with an added f projector that was set by agreement with VASP.", "The gap in r²SCAN is usually too narrow, but the 4f levels that are left out, above all Pr's and Tb's, can really lie inside a wide gap, and make the real one narrower still."], "caution": "Some of these results are doubtful; see the notes after them.", "structure": {"origin_choice": 2, "cell": {"a": 3.722, "c": 13.024}, "sites": [["Na", "2c", 0.25, 0.25, 0.0825], ["Nd", "2c", 0.25, 0.25, 0.3912], ["Ti", "2c", 0.25, 0.25, 0.773], ["O", "2c", 0.25, 0.25, 0.5704], ["O", "2c", 0.25, 0.25, 0.9071], ["O", "4f", 0.75, 0.25, 0.2645]], "relaxed_in": "r²SCAN", "starting_structure": "a calculated one from the Materials Project"}, "values": {"host_band_gap_eV": 6.0, "stable_charges": [2, 1, 0], "further_charges_may_be_stable": true, "transition_levels": [{"charges": "+2/+1", "above_valence_band_eV": 5.31, "below_conduction_band_eV": 0.69}, {"charges": "+1/0", "above_valence_band_eV": null, "below_conduction_band_eV": null}]}, "ground_state": {"method": "r²SCAN", "program": "our DFT code", "energy_above_hull_meV_per_atom": 0, "magnetic_order_without_4f_moments": "none"}, "notes_on_the_results": {"notes": ["The perfect crystal gains by a distortion that a defect or a carrier set off in another calculation, so it is probably unstable at 0 K, and these numbers are for the undistorted form.", "VASP then ran DD-RSH-CAM on three of the defect's structures and on the perfect cell, with the atoms held. Those are the states that were stable in r²SCAN or might become so, and the hybrid hasn't tested any other charge. The valence-band top is the perfect cell's highest level, moved by r²SCAN's step from its k-point to the true top, and the gap of 6.0 eV is DD-RSH-CAM's by our DFT code. The 4f electrons of Nd are held in the core, so any band edge, level or trapping that they would bring is left out. DD-RSH-CAM's share of exact exchange falls from 100% at short range to 24% at long range, which is the inverse of the crystal's electronic permittivity, and is half way between at 0.4 Å. Where a band edge is made of d levels whose shell isn't full, DD-RSH-CAM's gap can be far too wide: by 1 to 3 eV in the monoxides from MnO to NiO (Liu et al., 2020, J. Phys.: Condens. Matter 32, 015502). In our tests it is 0.7 eV too wide in TiO₂, whose shell is empty, and in LiCoO₂, whose cobalt has no moment, it is 6.5 eV where HSE06 gives 4.2. Our DFT code then ran each of VASP's DD-RSH-CAM supercells again, with its own PAW files, starting from VASP's spins, and sought no other spin. The hybrid's energies and forces, the potentials for its size corrections and the perfect cell's levels are all our DFT code's. VASP's runs give only the shapes and heights of the defect's orbitals, which decide whether a state counts, and the atoms' shares of the spin.", "As the Fermi level rises through the gap, the defect's charge goes from +2 to +1, then 0. (+2/+1) lies 5.31 eV above the valence-band top and 0.69 eV below the conduction-band bottom. (+1/0) isn't settled: at a charge of 0, a further electron may well be held like the one before it, but this method can't show by how much. It isn't known whether the defect can turn negative.", "Counting from the valence-band top, the study from r²SCAN's energies, in HSE06's gap of 4.3 eV, has (+2/+1) at 3.97 eV; (+1/0) not settled. That puts (+2/+1) 0.31 eV below HSE06's conduction-band bottom. That study's energy at a charge of +1 isn't plain r²SCAN's, whose self-interaction tends to spread a carrier. The trapped electron's energy is taken from its orbital, as calculated in the same structure without that carrier. Not all of that study's levels are settled.", "At a charge of +2, it has 5 O at 2.32 to 2.48 Å, where Na had 5 O at 2.28 to 2.64 Å. At a charge of +1, with one unpaired electron and 71% of the atoms' spin on one Ti, it has 5 O at 2.33 to 2.48 Å, where Na had 5 O at 2.28 to 2.64 Å.", "At a charge of +1, DD-RSH-CAM leaves a force of 2.0 eV/Å, net of any in the perfect cell, on an atom, so that state might gain up to some tenths of an eV by relaxing. With self-interaction taken out, the study in r²SCAN traps an electron 0.31 eV from the conduction-band bottom, at a charge of +1. Methods can differ by half an eV or more on such a carrier, even on one structure."]}, "run_times": {"this_property": ["Our DFT code, r²SCAN DFPT permittivity and Born charges with their ground state (14 atoms, 50 k-points, 144-point k-mesh for the field's response in a reduced basis, 288-point k-mesh for the sum of the electric susceptibility): 93 s on 16 vCPUs (AMD EPYC).", "Our DFT code, RPA@r²SCAN dielectric matrix at one q-point with its ground state (14 atoms, 9 k-points, 753 empty bands, 150 eV screening cutoff): 8 s on 16 vCPUs (AMD EPYC).", "Our DFT code, DD-RSH-CAM single point (14 atoms, 36 k-points): 15 s on 16 vCPUs (AMD EPYC).", "Our DFT code, DD-RSH-CAM's screened stand-in single point with band energies (14 atoms, 36 k-points, bands at 1 k-point): 30 s on 16 vCPUs (AMD EPYC).", "Our DFT code, r²SCAN single point (14 atoms, 50 k-points): 7 s on 4 vCPUs (AMD EPYC).", "Our DFT code, HSE06 single point with band energies (14 atoms, 36 k-points, bands at 1 k-point): 48 s on 16 vCPUs (AMD EPYC).", "Our DFT code, r²SCAN single point with band energies (14 atoms, 128 k-points, bands at 4 k-points): 8 s on 4 vCPUs (AMD EPYC).", "Our DFT code, r²SCAN DFPT Γ-point phonons, permittivity and Born charges with their ground state (14 atoms, 50 k-points, 144-point k-mesh for the field's response in a reduced basis, 288-point k-mesh for the sum of the electric susceptibility): 3.0 min on 16 vCPUs (AMD EPYC).", "pydefect, finite-size charge corrections, 17 runs: 2 to 5 s each on 4 vCPUs, summing to 54 s.", "pydefect, finite-size charge corrections, 3 runs: 3 to 10 s each on 16 vCPUs, summing to 16 s.", "Our DFT code, DD-RSH-CAM single point of a supercell, 4 runs (112 atoms, 1 k-point): from 7.4 min to 75 min (spin-polarised) on 4 vCPUs (Intel Xeon), summing to 2.3 h.", "Its runs, timed or not, include those on the perfect crystal, and the semilocal search for the defect's structures."]}}